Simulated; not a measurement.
{"formula": "PbZnO3", "space_group": "R3c", "property": "infrared spectrum", "method": {"name": "r²SCAN, from the harmonic vibrations at Γ and the Born charges", "program": "dft", "known_error": "In our tests of r²SCAN on 200 measured infrared and Raman lines of 41 crystals, half of the frequencies were within 1.6% and nine in ten within 7%, soft ones worst, but no intensity was compared with a measurement."}, "notes": ["By symmetry, the optical modes are 4A1 + 9E, seen in both Raman and infrared spectra; and 5A2, seen in neither.", "Only a few kinds of bond are examined in naming a mode's motion, so it may also stretch others.", "The lines are at their harmonic, transverse frequencies. Stability away from Γ wasn't calculated. Intensities are areas, averaged over directions and for a mole of the formula as it's written. A relative one has the largest as 100, and is null where symmetry forbids the line. Brackets give the direction of the field that is absorbed. Only the main shares of the kinetic energy are given.", "The values leave out spin–orbit coupling.", "The remaining notes are on the crystal's structure and ground state.", "The gap of an oxide of Zn, Cd, In or tetravalent Sn in r²SCAN is often half the real one."], "caution": "Some of these results are doubtful; see the notes after them.", "values": {"infrared_active_lines": 13, "strongest_line_cm-1": null}, "structure": {"cell": {"a": 5.429, "c": 14.352}, "sites": [["Pb", "6a", 0, 0, 0], ["Zn", "6a", 0, 0, 0.218], ["O", "18b", 0.042, 0.3595, 0.2749]], "relaxed_in": "r²SCAN", "starting_structure": "a calculated one from the Materials Project"}, "ground_state": {"method": "r²SCAN", "program": "dft", "energy_above_hull_meV_per_atom": 12, "magnetic_order": "none"}, "notes_on_the_results": {"notes": ["In r²SCAN the least direct gap is only 0.22 eV, under our limit of 0.3 eV, below which the response to a field may not be converged. So the spectrum's numbers are only as calculated, and none but the number of lines counts as a value.", "The Born charges, as means over directions and each element's atoms, are 4.50 for Pb, 2.39 for Zn and −2.30 for O. A line's dipole needn't follow from the mean Born charges, since their principal values run from −2.96 to −1.65 for O."]}, "run_times": {"this_property": ["r²SCAN DFPT Γ-point phonons, permittivity and Born charges with their ground state (10 atoms, 7×7×7 k-mesh, further k-points of its own for the field's response): 53 s on 16 vCPUs (AMD EPYC)."]}}